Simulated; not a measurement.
{"formula": "SrMgO2", "space_group": "Pnma", "property": "effective masses", "method": {"name": "r²SCAN without spin–orbit coupling or phonons, as the bare bands' conductivity masses, averaged over each edge's carriers at 300 K", "program": "The DFT code and BoltzTraP2 26.3.1", "known_error": "In our tests against HSE06 with spin–orbit coupling, r²SCAN's mean masses were 8% off for the electrons of 12 semiconductors and 13% off for the holes of nine, which were mostly too light."}, "notes": ["A carrier's mass is the harmonic mean over directions.", "The distance to the next band is the least at one k-point, among the states within 0.1 eV of the edge.", "The remaining notes are on the crystal's structure and ground state.", "The gap in r²SCAN is typically 20 to 30% too narrow, by our tests."], "caution": "The crystal's structure or ground state is in some doubt; see the notes after the results.", "structure": {"cell": {"a": 5.828, "b": 3.35, "c": 11.313}, "sites": [["Sr", "4c", 0.1723, 0.25, 0.1309], ["Mg", "4c", 0.3152, 0.25, 0.8685], ["O", "4c", 0.0712, 0.25, 0.7435], ["O", "4c", 0.25, 0.25, 0.4585]], "relaxed_in": "r²SCAN", "starting_structure": "a calculated one from the Open Quantum Materials Database"}, "values": {"electron_mass_mₑ": 0.39, "electron_masses_by_direction_mₑ": {"along a": 0.37, "along b": 0.39, "along c": 0.42}, "electron_density_of_states_mass_mₑ": 0.39, "effective_density_of_conduction_states_at_300_K_per_cm3": 6e+18, "conduction_bottom_at": "Γ", "distance_to_the_next_conduction_band_eV": 0.41, "hole_mass_mₑ": 2.5, "hole_masses_by_direction_mₑ": {"along a": 0.95, "along b": 14, "along c": 15}, "hole_density_of_states_mass_mₑ": 7.3, "effective_density_of_valence_states_at_300_K_per_cm3": 4.9e+20, "valence_top_at": "Γ", "distance_to_the_next_valence_band_eV": 0.0}, "ground_state": {"method": "r²SCAN", "program": "dft", "energy_above_hull_meV_per_atom": 104, "magnetic_order": "none"}, "notes_on_the_results": {"notes": ["The remaining notes are on the crystal's structure and ground state.", "Started from a learned potential's guess instead, DFT relaxes the crystal into another form, with space group Pnma and 13.22 Å³ per atom, which is 17 meV per atom lower, and which the energy above the hull doesn't count."]}, "run_times": {"this_property": ["r²SCAN single point with band energies, 2 runs (16 atoms, 48 k-points): 13 s (bands at 37 k-points) and 18 s (bands at 56 k-points) on 4 vCPUs (AMD EPYC).", "r²SCAN single point with band energies, 4 runs (16 atoms, 48 k-points): from 9 s (bands at 320 k-points) to 11 s (bands at 250 k-points) on 16 vCPUs (AMD EPYC), summing to 41 s.", "BoltzTraP2, band interpolation and Boltzmann transport (16 atoms, 9 bands, 509 irreducible k-points): 17 s on 4 vCPUs (Intel Xeon).", "Together these used 14 vCPU-minutes."]}}